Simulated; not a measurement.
{"formula": "La2CuFeO6", "space_group": "P2_1/c", "property": "orbital make-up of the electronic states", "method": {"name": "r²SCAN+U (U = 3 eV on Cu and 2.5 eV on Fe), with Löwdin's projections of the states", "program": "our DFT code", "known_error": "In our tests on eleven compounds of Cr to Ni, VASP's U, which acts on other orbitals than our DFT code's, gave the d states 1 to 9 points more of the valence edge, in one made the lowest empty state another band's, and moved the d states' centre up by up to 0.4 eV and the anion's p down by up to 0.6 in the five where those were compared, while another choice of orbitals often changes a share by 10 to 60% of itself."}, "notes": ["Our DFT code projects the states on free atoms' orbitals, made orthogonal by Löwdin's method, and our own script averages over energy, so counts and shares are approximate.", "A shell's centre is the mean energy of the middle 80% of its filled states, over all its element's atoms, and its marks are the means around their 10% and 90% points. Its count includes its share of the bonds, so a formally empty shell has one too.", "What a shell has below the lowest energy that is counted, as in the 2s bands of N, O and F, is left out, so its count can be short.", "Energies are from the valence-band top, and states are counted down to −12 eV. A shell may have gaps between its marks, so its centre is a mean and needn't be a level. Weight in a distant band can pull a mark far out, and the centre too.", "The U lowers the filled states of the shell that it acts on and raises the empty ones, so these figures depend on its size.", "The shares of the highest filled and the lowest empty state are means over any states that are degenerate with them. Those within 0.3 eV can differ, since a flatter band nearby can outweigh that state.", "The rest of the states lies in shells that aren't named, such as most elements' outer s, or in no orbital, as between the atoms. Most metals' empty p shells aren't projected on, so their neighbours' counts and shares take in part of that weight.", "The d shell of La is wide enough to take in part of the neighbours' states, so its weight in the filled states can be too high.", "The f shell of La is empty in the free atom, so its count is mixed in from other states, and its weight in the filled states depends much on the projection.", "The remaining notes are on the crystal's structure and ground state.", "In our tests on ten oxides and oxychlorides of divalent Cu, the gap in r²SCAN with a U missed measured ones by 0.4 eV on average, and was from 1.0 too narrow to 0.4 too wide.", "r²SCAN+U can choose the wrong magnetic order, or give one to a crystal that really has none.", "Where Cu is beyond divalent, the gap and the moments can be false: r²SCAN with a U gave both to LaCuO₃, whose films are paramagnetic metals (Wang et al., arXiv:2504.07369, 2025)."], "structure": {"cell": {"a": 5.531, "b": 5.507, "c": 9.55, "beta": 125.39}, "sites": [["La", "4e", 0.255, 0.0249, 0.7497], ["Cu", "2a", 0, 0, 0], ["Fe", "2d", 0.5, 0, 0.5], ["O", "4e", 0.1824, 0.0096, 0.2515], ["O", "4e", 0.2629, 0.7223, 0.0368], ["O", "4e", 0.3148, 0.2249, 0.0371]], "relaxed_in": "r²SCAN+U (U = 3 eV on Cu and 2.5 eV on Fe)", "starting_structure": "a guess, made by putting other elements into another crystal's structure, and relaxing or resizing it with learned potentials"}, "values": {"filled_shells": {"La 5d": {"electrons_per_atom": 1.1, "centre_eV": -3.22, "lower_mark_eV": -5.6, "upper_mark_eV": -1.6}, "La 4f": {"electrons_per_atom": 0.2, "centre_eV": -2.35, "lower_mark_eV": -4.8, "upper_mark_eV": -1.3}, "Cu 3d": {"electrons_per_atom": 9.0, "centre_eV": -4.67, "lower_mark_eV": -6.4, "upper_mark_eV": -1.9}, "Fe 3d": {"electrons_per_atom": 5.6, "centre_eV": -5.84, "lower_mark_eV": -6.9, "upper_mark_eV": -2.0}, "O 2p": {"electrons_per_atom": 4.9, "centre_eV": -2.79, "lower_mark_eV": -5.6, "upper_mark_eV": -1.1}}, "shares_within_0.3_eV_of_the_valence_band_top_percent": {"O 2p": 74, "Fe 3d": 17, "Cu 3d": 3, "La 5d": 1, "La 4f": 1, "the rest": 4}, "shares_within_0.3_eV_of_the_conduction_band_bottom_percent": {"Cu 3d": 48, "O 2p": 41, "Fe 3d": 2, "La 5d": 1, "La 4f": 1, "the rest": 7}, "shares_of_the_highest_filled_state_percent": {"O 2p": 78, "Fe 3d": 18, "La 4f": 1, "the rest": 3}, "shares_of_the_lowest_empty_state_percent": {"Cu 3d": 52, "O 2p": 35, "Fe 3d": 1, "La 4f": 1, "La 5d": 1, "the rest": 9}, "other_spins_edge_below_the_valence_band_top_eV": 0.51, "other_spins_edge_above_the_conduction_band_bottom_eV": 1.7, "top_and_bottom_have_opposite_spins": false}, "ground_state": {"method": "r²SCAN+U", "program": "our DFT code", "energy_above_hull_meV_per_atom": 0, "magnetic_order": "ferrimagnetic"}, "run_times": {"this_property": ["Our DFT code, r²SCAN+U single point with density of states (20 atoms, 144 k-points, 700-point k-mesh for the density of states, spin-polarised): 1.8 min on 16 vCPUs (AMD EPYC)."]}}